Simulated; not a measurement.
{"formula": "CsCoNpS3", "space_group": "Cmcm", "property": "orbital make-up of the electronic states", "method": {"name": "r²SCAN+rVV10, with Löwdin's projections of the states", "program": "our DFT code", "known_error": "In our tests on 61 crystals, our DFT code and VASP agreed within 0.05 eV on a centre and 1 point on a share nine times in ten, but another choice of orbitals often changes a share by 10 to 60% of itself, and typically moves a centre by 0.1 eV, or by 0.3 for an early metal's d and 0.7 for a metal's p."}, "notes": ["Our DFT code projects the states on free atoms' orbitals, made orthogonal by Löwdin's method, and our own script averages over energy, so counts and shares are approximate.", "A shell's centre is the mean energy of the middle 80% of its filled states, over all its element's atoms, and its marks are the means around their 10% and 90% points. Its count includes its share of the bonds, so a formally empty shell has one too.", "Energies are from the valence-band top, and states are counted down to −12 eV, or −17 for Cs 5p, Np 6d and S 3p. A shell may have gaps between its marks, so its centre is a mean and needn't be a level. Weight in a distant band can pull a mark far out, and the centre too.", "In reality the 5f states of Np are much changed by spin–orbit coupling and by correlation, which are left out, so their figures are only a rough guide.", "The shares of the highest filled and the lowest empty state are means over any states that are degenerate with them. Those within 0.3 eV can differ, since a flatter band nearby can outweigh that state.", "The rest of the states lies in shells that aren't named, such as most elements' outer s, or in no orbital, as between the atoms. Most metals' empty p shells aren't projected on, so their neighbours' counts and shares take in part of that weight.", "The empty d shell of Cs isn't projected on, so the other atoms' shares take in part of that weight.", "The d shell of Np is wide enough to take in part of the neighbours' states, so its weight in the filled states can be too high.", "These states are calculated without spin–orbit coupling, which would split Cs 5p.", "The remaining notes are on the crystal's structure and ground state.", "A partly filled 5f shell has several states in r²SCAN, and a calculation can end in one that is up to 0.1 eV per atom above the lowest, with another gap and another ranking of the magnetic orders.", "The ground state's moments on neptunium are the spins alone, without the orbital moments that spin–orbit coupling brings. The real moments on neptunium, and their order, may be quite different, or they may vanish.", "r²SCAN puts the filled 5f levels of neptunium too high and the empty ones too low, so the real gap may be much wider than r²SCAN's.", "The ground state's two gaps alone don't show whether spin–orbit coupling has inverted the bands.", "r²SCAN+rVV10 can choose the wrong magnetic order, or give one to a crystal that really has none."], "caution": "The crystal's structure or ground state is in some doubt; see the notes after the results.", "values": {"filled_shells": {"Cs 5p": {"electrons_per_atom": 6.0, "centre_eV": -8.94, "lower_mark_eV": -9.4, "upper_mark_eV": -8.5}, "Co 3d": {"electrons_per_atom": 7.6, "centre_eV": -2.23, "lower_mark_eV": -4.4, "upper_mark_eV": -0.6}, "Np 6d": {"electrons_per_atom": 2.4, "centre_eV": null, "lower_mark_eV": null, "upper_mark_eV": -1.5}, "Np 5f": {"electrons_per_atom": 4.0, "centre_eV": -1.17, "lower_mark_eV": -2.9, "upper_mark_eV": -0.5}, "S 3p": {"electrons_per_atom": 4.7, "centre_eV": -3.41, "lower_mark_eV": -4.9, "upper_mark_eV": -1.6}}, "shares_within_0.3_eV_of_the_valence_band_top_percent": {"Co 3d": 50, "Np 5f": 26, "S 3p": 12, "Np 6d": 8, "the rest": 4}, "shares_within_0.3_eV_of_the_conduction_band_bottom_percent": {"Np 5f": 75, "Co 3d": 12, "S 3p": 5, "Np 6d": 4, "the rest": 4}, "shares_of_the_highest_filled_state_percent": {"Co 3d": 70, "Np 6d": 16, "S 3p": 11, "the rest": 3}, "shares_of_the_lowest_empty_state_percent": {"Np 5f": 86, "S 3p": 6, "Co 3d": 1, "the rest": 7}}, "structure": {"cell": {"a": 3.954, "b": 15.221, "c": 10.348}, "sites": [["Cs", "4c", 0, 0.266, 0.25], ["Co", "4c", 0, 0.5428, 0.25], ["Np", "4a", 0, 0, 0], ["S", "4c", 0, 0.9526, 0.25], ["S", "8f", 0, 0.3836, 0.5592]], "relaxed_in": "r²SCAN+rVV10", "starting_structure": "a calculated one from the Alexandria database"}, "ground_state": {"method": "r²SCAN+rVV10", "program": "our DFT code", "energy_above_hull_meV_per_atom": 0, "magnetic_order": "antiferromagnetic", "kind_of_order_is_decided_in_this_method": false}, "notes_on_the_results": {"notes": ["Part of Np 6d lies far down, among the s bands, which pull its lower mark down to −13.2 eV, and can pull its centre too, which comes out at −5.04 eV, so neither is given as a value.", "The highest energy at which Cs 5p holds most of the states is −8.46 eV, and the next band begins 2.65 eV above that.", "The remaining notes are on the crystal's structure and ground state.", "The magnetic order is undecided, since the lowest states are too close to rank with confidence.", "The gap depends on the order: in r²SCAN+rVV10 and on the same k-points, another state, with a net moment of 1.0 μB per formula unit, has a gap that is 0.07 eV narrower."]}, "run_times": {"this_property": ["Our DFT code, r²SCAN+rVV10 single point with density of states (24 atoms, 72 k-points, 336-point k-mesh for the density of states, spin-polarised): 14 min on 16 vCPUs (Intel Xeon)."]}}